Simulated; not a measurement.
{"formula": "Cd0.636Zn0.364Se", "space_group": "P6_3mc", "property": "random alloy", "of": {"alloy": "Cd1-xZnxSe", "x": 0.364}, "method": {"name": "r²SCAN+rVV10 on a special quasirandom cell of 88 atoms, at 0 K and without the entropy of mixing; the gap is HSE06's without spin–orbit coupling, self-consistent on one k-point, plus what a dense mesh adds in the end members, and with degenerate band edges averaged", "program": "The DFT code, and icet 4.0 for the arrangement", "known_error": "In our tests on 14 alloys of tetrahedral semiconductors, the gap (with spin–orbit coupling, where that was calculated) was on average 0.2 eV narrower than the measured one (mostly at low temperature); outside the nitrides the bowing was on average 0.1 eV off, and usually too small; and six alloys' interaction parameters lay on average 0.03 eV from those fitted to phase diagrams, usually above."}, "notes": ["The gap with spin–orbit coupling is HSE06's, less the 0.12 eV that the coupling takes from the end members' gaps in r²SCAN+rVV10, in proportion.", "The distances are means over each shared site's 4 nearest atoms.", "The formation energy is relative to hcp Cd, hcp Zn and trigonal Se.", "Our list of phases has no other structure of this formula, so none was compared."], "structure": {"cell": {"a": 4.191, "c": 6.855}, "sites": [[{"Cd": 0.636, "Zn": 0.364}, "2b", "1/3", "2/3", 0], ["Se", "2b", "1/3", "2/3", 0.3752]], "relaxed_in": "r²SCAN+rVV10", "starting_structure": "one between the relaxed CdSe and ZnSe, both begun in the structure of CdSe, which is a measured one from the Crystallography Open Database"}, "values": {"band_gap_eV": 1.83, "band_gap_with_spin_orbit_eV": 1.71, "gap_type": "direct", "valence_top_at": "Γ", "conduction_bottom_at": "Γ", "bowing_at_this_x_eV": 0.4, "end_members_gaps_in_this_structure_eV": {"CdSe": 1.58, "ZnSe": 2.52}, "mixing_energy_meV_per_atom": 10.1, "interaction_parameter_eV_per_shared_site": 0.088, "formation_energy_eV_per_atom": -0.752, "density_g_per_cm3": 5.55, "volume_Å3_per_atom": 26.07, "volume_above_vegards_law_percent": -0.3, "mean_nearest_neighbour_distances_Å": {"Cd–Se": 2.63, "Zn–Se": 2.46}}, "ground_state": {"method": "r²SCAN+rVV10", "program": "dft", "energy_above_hull_meV_per_atom": 12}, "notes_on_the_results": {"notes": ["The structure is the supercell's average, in CdSe's symmetry, and the atoms lie up to 0.28 Å from its sites. A learned potential took the relaxation's first steps, and DFT finished it."]}, "run_times": {"this_property": ["r²SCAN+rVV10 single point, 6 runs (4 atoms): from 7 s (486 k-points) to 16 s (108 k-points, spin-polarised) on 4 vCPUs, summing to 60 s.", "r²SCAN+rVV10 relaxation, 2 runs (4 atoms, 4 steps): 10 s (144 k-points) and 16 s (108 k-points) on 4 vCPUs.", "r²SCAN+rVV10 relaxation (88 atoms, 2×2×2 k-mesh, 4 steps): 17 min on 16 vCPUs (AMD EPYC).", "r²SCAN+rVV10 single point with band energies, 6 runs (4 atoms): from 3 s (144 k-points, bands at 3 k-points) to 8 s (108 k-points, bands at 64 k-points) on 4 vCPUs, summing to 33 s.", "r²SCAN+rVV10 single point with band energies (88 atoms, 1 k-point, bands at 1 k-point): 3.0 min on 16 vCPUs (AMD EPYC).", "The learned potential PET-MAD, first guess at the structure, which DFT may not use (4 atoms): 12 s on 4 vCPUs (Intel Xeon).", "The learned potential PET-MAD, relaxations of the shaken end members, with the choice of their supercell (88 atoms): 26 s on 4 vCPUs (Intel Xeon).", "HSE06 single point with band energies, 4 runs (4 atoms, bands at 1 k-point): from 18 s (196 k-points) to 43 s (22 k-points) on 16 vCPUs (AMD EPYC), summing to 1.8 min.", "icet and the learned potential PET-MAD, search for a special quasirandom structure, and its relaxation to start DFT from (88 atoms): 36 s on 4 vCPUs (Intel Xeon).", "r²SCAN+rVV10+SOC single point with band energies, 2 runs (4 atoms, 22 k-points, bands at 1 k-point): 12 to 15 s each on 4 vCPUs (AMD EPYC).", "HSE06 single point with unfolded bands (88 atoms, 1 k-point, bands at 1 k-point): 9.7 min on 32 vCPUs (AMD EPYC).", "Together these used 11 vCPU-hours.", "Its runs, timed or not, include those on its pure end members."]}}